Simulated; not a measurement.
{"material": "amorphous Sb₃₄Ge₂₉Te₃₇", "nominal_atomic_percent": {"Ge": 29.0, "Sb": 34.0, "Te": 37.0}, "how_its_cells_were_made": "A learned potential (a NEP) cooled 6 melts of about 100 atoms (starting temperature 1200 K) at 0.7 K/ps, under 0.3 GPa, and another, PET-MAD, annealed them. VASP, in r²SCAN+rVV10 without spin, then relaxed each glass's atoms and volume at 0 K. The melts were cooled under a load, which was chosen to bring six trial glasses near their measured densities. So fast a quench leaves more disorder than a real glass has, and the composition may really crystallise or unmix.", "cell": "Number 2 of 6. One cell's values scatter about the glass's.", "atoms_in_the_cell": {"Ge": 29, "Sb": 34, "Te": 37}, "structure": {"method": "A learned potential's quench, last relaxed in r²SCAN+rVV10 by our DFT code.", "cubic_cell_side_angstrom": 14.653, "positions_angstrom": {"Ge": [[4.32, 14.36, 3.58], [5.67, 6.85, 13.49], [9.54, 11.02, 12.26], [3.53, 10.65, 7.76], [10.89, 11.95, 7.9], [6.57, 10.25, 0.34], [13.6, 3.65, 8.79], [13.51, 12.17, 13.15], [7.02, 8.97, 4.09], [0.13, 2.87, 4.22], [4.01, 13.13, 7.77], [0.56, 1.68, 8.44], [10.35, 13.35, 11.48], [12.98, 5.31, 11.76], [1.7, 14.16, 7.21], [3.81, 0.57, 10.94], [10.78, 1.61, 3.62], [3.29, 7.19, 10.14], [1.5, 10.39, 6.34], [8.88, 1.64, 7.07], [10.23, 3.67, 0.19], [10.6, 14.04, 0.58], [5.24, 3.79, 11.41], [0.98, 11.36, 4.13], [2.26, 6.66, 12.51], [12.54, 2.43, 5.2], [9.12, 2.99, 2.34], [12.74, 12.78, 6.34], [7.02, 11.35, 7.97]], "Sb": [[6.8, 1.93, 5.18], [13.08, 8.38, 14.11], [7.75, 4.47, 4.12], [5.31, 11.58, 11.62], [3.09, 8.18, 3.9], [2.71, 6.12, 7.76], [5.74, 13.77, 9.77], [8.63, 7.1, 5.74], [12.49, 4.76, 6.61], [10.22, 0.9, 13.06], [1.64, 2.72, 12.76], [8.89, 7.86, 8.62], [1.87, 10.01, 1.98], [14.56, 5.92, 13.85], [5.17, 2.55, 7.5], [12.95, 11.34, 3.88], [4.79, 10.55, 4.49], [1.83, 5.21, 1.97], [5.85, 4.79, 2.02], [2.85, 2.94, 10.07], [11.89, 3.06, 10.79], [10.91, 6.92, 11.45], [12.56, 0.35, 2.12], [9.03, 5.23, 9.98], [2.71, 12.82, 13.52], [11.71, 7.81, 8.84], [12.95, 13.43, 10.81], [3.78, 0.88, 13.62], [12.45, 9.38, 5.96], [7.13, 1.33, 1.64], [8.67, 7.17, 1.28], [7.42, 1.42, 13.36], [1.19, 2.39, 1.75], [8.46, 13.47, 2.15]], "Te": [[12.73, 0.72, 7.19], [9.42, 13.8, 9.04], [7.37, 2.27, 9.32], [9.75, 4.37, 7.22], [5.35, 5.35, 7.22], [0.18, 9.99, 12.62], [14.35, 5.42, 3.8], [13.15, 2.75, 0.82], [1.69, 13.88, 4.43], [4.51, 12.14, 1.98], [11.07, 7.5, 4.35], [0.12, 5.75, 9.88], [8.7, 9.97, 2.15], [11.22, 6.04, 0.97], [11.35, 11.57, 14.57], [0.29, 13.45, 0.28], [9.71, 14.11, 4.66], [3.72, 4.63, 13.63], [5.43, 7.66, 2.28], [13.67, 1.21, 12.04], [11.77, 10.46, 9.89], [8.0, 8.36, 13.4], [3.79, 4.03, 3.71], [7.39, 10.04, 10.39], [1.83, 2.68, 6.24], [0.36, 8.09, 6.25], [0.1, 11.94, 7.95], [5.78, 13.46, 5.79], [2.95, 9.85, 10.21], [5.55, 9.12, 7.15], [1.88, 13.4, 10.84], [13.88, 8.76, 2.19], [9.14, 10.63, 6.46], [8.03, 4.21, 13.27], [7.47, 12.45, 13.62], [3.59, 8.62, 13.72], [5.77, 6.42, 10.78]]}}, "density": {"method": "The volume that VASP's r²SCAN+rVV10 gave after the learned potential's quench.", "known_error": "It was about 4% under the measured density in 32 chalcogenide glasses and films.", "g_per_cm3": 5.79}, "thermal_conductivity": {"method": "Calculated by the harmonic theory of Allen and Feldman, in r²SCAN+rVV10 without spin, by our plane-wave PAW DFT code. That relaxed the cell's atoms again at its volume, to 0.003 eV/Å, and found its force constants by perturbation theory, at 300 eV and Γ. They were interpolated to 4×4×4 wavevectors. The long-ranged forces of the Born charges are left out in this cell, where the filled and empty levels at that k-point, which may be a defect's, lie within 0.5 eV, and the levels there are smeared by 0.05 eV. A mode's diffusivity sums its couplings to the others by the heat flux, and we gave that sum's delta function a Gaussian's standard deviation of 0.31 meV, which is four spacings of the lower half of the modes. The modes have Bose–Einstein statistics, and the structure is frozen at every temperature. Anharmonicity, the long free paths of sound waves, any electrons' heat and a film's interfaces are left out.", "known_error": "It usually reads low, and it failed its check on changes. For about 35 chalcogenide glasses and films at room temperature, it gave a median of about 0.75 of the measured value, and 0.6 to 1.15 for eight in ten. Most bulk selenides read about 0.7, as did Ge₂Sb₂Te₅, the best-measured film, while one laboratory's films and two Te-rich glasses mostly read high. It followed the changes among bulk Ge–Ga–Se glasses, but among like tellurides it did worse than assuming none. Other temperatures are unchecked, and many such glasses soften or crystallise below 600 K.", "at_300_k_w_per_m_k": 0.158, "along_x_y_and_z_at_300_k_w_per_m_k": [0.164, 0.156, 0.153], "by_temperature_w_per_m_k": {"100 K": 0.148, "150 K": 0.154, "200 K": 0.156, "250 K": 0.157, "300 K": 0.158, "400 K": 0.159, "500 K": 0.159, "600 K": 0.159}}, "run_times": ["r²SCAN+rVV10 relaxation, perturbation theory and Allen–Feldman sums in our DFT code (100 atoms): 1,049 s on 16 vCPUs (AMD EPYC)."]}